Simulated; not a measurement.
{"series": "Interstitial O, in a stack of amorphous Al₂O₃ between W(110) electrodes with 6.2 more O per nm², by its depth", "what_changes": "its depth", "about": "These values are gathered from the members' own records, and the series may have further members that aren't given here. A pair of members is compared in the methods that have both. The methods disagree on it if two put it in opposite orders, each by more than any stated margin, and it's otherwise too close to tell if one is within that margin. Signs are counted likewise. A percentage is null where the mean size is within the margin. Agreement between methods doesn't show that they're right.", "quantities": [{"quantity": "the formation energy at the electrode's Fermi level, with atoms from their elements, in eV", "methods_and_checks": ["Plane-wave PAW DFT, with waves that fade out about a cutoff of 510 eV and end at 561, a shifted 2×2×1 k-mesh and 0.2 eV of Gaussian smearing, extrapolated to none. The meta-GGA r²SCAN relaxed all the atoms, and so did the screened hybrid HSE06 for a defect that was put over 3.5 Å into the oxide. The other values, with the meta-GGA LAK's and the GGA PBEsol's, are single points on r²SCAN's structures. Each functional's last run had a search for lower electronic states, and a free spin unless a note says otherwise. A hybrid gives the oxide the widest gap of these, and is the least suited to the metal. Against 10 measured barriers for electrons, in stacks with stoichiometric interfaces, HSE06 was 1.34 eV off on average (42% of their size), mostly too low. That failed our check, as it did no better between like cases than predicting no change. Against 8 measured barriers for electrons, in stacks with oxidised interfaces, HSE06 was 0.80 eV off on average (25% of their size), mostly too low. That failed our check, as it did no better between like cases than predicting no change. A defect's shift of the barrier had the measured sign in 9 of 9 cases in HSE06, as a median over sites, though 7 of those medians were under 0.1 eV. No formation energy or size of a shift was checked. The members also differ in their sites' own bonding. The cell is neutral, so any charge on the defect comes from the electrodes, whose Fermi level sets it. Every value is for this cell's 8.8 × 10¹³ defects per cm², with no correction to a lone defect. Inside the oxide that density favours smaller charges, lowers a positive defect's levels and raises a negative one's. No value has vibrations or temperature. "], "members": [{"member": "3.3 Å inside the electrode from interface 1", "HSE06": 0.76, "LAK": 0.79, "r²SCAN": 0.38, "PBEsol": 0.16}, {"member": "1.4 Å from the electrode's outer plane at interface 1", "HSE06": -4.18, "LAK": -4.3, "r²SCAN": -4.41, "PBEsol": -4.37}, {"member": "8.6 Å from the electrode's outer plane at interface 1, in the amorphous Al₂O₃", "note": "Its charge state is −2 in HSE06, LAK and r²SCAN. In HSE06 and r²SCAN the bonding also changed over 5 Å from the defect (Al216–O254), which is particular to this model, and the bands' shifts include that dipole. By a continuum model that is good to about a factor of two, with a charge of −2 its periodic copies raise the formation energy by roughly 0.5 eV, against a lone defect's between the same electrodes.", "HSE06": -3.53, "LAK": -3.91, "r²SCAN": -3.83}, {"member": "1.3 Å from the electrode's outer plane at interface 2", "HSE06": -3.89, "LAK": -3.97, "r²SCAN": -4.1, "PBEsol": -3.99}], "agreement": {"margin": 0.05, "all methods": {"on_each_member's_sign": {"agree": 4, "disagree": 0}, "on_each_pair's_order": {"agree": 6, "disagree": 0}}, "LAK against HSE06": {"on_each_member's_sign": {"agree": 4, "disagree": 0}, "on_each_pair's_order": {"agree": 6, "disagree": 0}, "mean_difference": -0.138, "mean_absolute_difference_as_percent_of_the_mean_size": 4.9, "mean_absolute_difference_in_changes_between_members_as_percent_of_their_mean_size": 8.4}, "r²SCAN against HSE06": {"on_each_member's_sign": {"agree": 4, "disagree": 0}, "on_each_pair's_order": {"agree": 6, "disagree": 0}, "mean_difference": -0.28, "mean_absolute_difference_as_percent_of_the_mean_size": 9.1, "mean_absolute_difference_in_changes_between_members_as_percent_of_their_mean_size": 3.8}, "PBEsol against HSE06": {"on_each_member's_sign": {"agree": 3, "disagree": 0}, "on_each_pair's_order": {"agree": 3, "disagree": 0}, "mean_difference": -0.297, "mean_absolute_difference_as_percent_of_the_mean_size": 10.1, "mean_absolute_difference_in_changes_between_members_as_percent_of_their_mean_size": 10.1}}}, {"quantity": "the shift of the electron barrier at the nearer interface, in eV", "methods_and_checks": ["Plane-wave PAW DFT, with waves that fade out about a cutoff of 510 eV and end at 561, a shifted 2×2×1 k-mesh and 0.2 eV of Gaussian smearing, extrapolated to none. The meta-GGA r²SCAN relaxed all the atoms, and so did the screened hybrid HSE06 for a defect that was put over 3.5 Å into the oxide. The other values, with the meta-GGA LAK's and the GGA PBEsol's, are single points on r²SCAN's structures. Each functional's last run had a search for lower electronic states, and a free spin unless a note says otherwise. A hybrid gives the oxide the widest gap of these, and is the least suited to the metal. Against 10 measured barriers for electrons, in stacks with stoichiometric interfaces, HSE06 was 1.34 eV off on average (42% of their size), mostly too low. That failed our check, as it did no better between like cases than predicting no change. Against 8 measured barriers for electrons, in stacks with oxidised interfaces, HSE06 was 0.80 eV off on average (25% of their size), mostly too low. That failed our check, as it did no better between like cases than predicting no change. A defect's shift of the barrier had the measured sign in 9 of 9 cases in HSE06, as a median over sites, though 7 of those medians were under 0.1 eV. No formation energy or size of a shift was checked. The members also differ in their sites' own bonding. The cell is neutral, so any charge on the defect comes from the electrodes, whose Fermi level sets it. Every value is for this cell's 8.8 × 10¹³ defects per cm², with no correction to a lone defect. Inside the oxide that density favours smaller charges, lowers a positive defect's levels and raises a negative one's. No value has vibrations or temperature. "], "members": [{"member": "3.3 Å inside the electrode from interface 1", "HSE06": 0.0, "LAK": 0.0, "r²SCAN": 0.0, "PBEsol": 0.0}, {"member": "1.4 Å from the electrode's outer plane at interface 1", "HSE06": 0.21, "LAK": 0.22, "r²SCAN": 0.2, "PBEsol": 0.17}, {"member": "1.3 Å from the electrode's outer plane at interface 2", "HSE06": 0.07, "LAK": 0.07, "r²SCAN": 0.08, "PBEsol": 0.06}], "agreement": {"margin": 0.02, "all methods": {"on_each_member's_sign": {"agree": 2, "disagree": 0, "too_close_to_tell": 1}, "on_each_pair's_order": {"agree": 3, "disagree": 0}}, "LAK against HSE06": {"on_each_member's_sign": {"agree": 2, "disagree": 0, "too_close_to_tell": 1}, "on_each_pair's_order": {"agree": 3, "disagree": 0}, "mean_difference": 0.00333, "mean_absolute_difference_as_percent_of_the_mean_size": 3.6, "mean_absolute_difference_in_changes_between_members_as_percent_of_their_mean_size": 4.8}, "r²SCAN against HSE06": {"on_each_member's_sign": {"agree": 2, "disagree": 0, "too_close_to_tell": 1}, "on_each_pair's_order": {"agree": 3, "disagree": 0}, "mean_difference": 0.0, "mean_absolute_difference_as_percent_of_the_mean_size": 7.1, "mean_absolute_difference_in_changes_between_members_as_percent_of_their_mean_size": 9.5}, "PBEsol against HSE06": {"on_each_member's_sign": {"agree": 2, "disagree": 0, "too_close_to_tell": 1}, "on_each_pair's_order": {"agree": 3, "disagree": 0}, "mean_difference": -0.0167, "mean_absolute_difference_as_percent_of_the_mean_size": 17.9, "mean_absolute_difference_in_changes_between_members_as_percent_of_their_mean_size": 19.0}}}]}